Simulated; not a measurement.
{"formula": "LaInO3", "space_group": "P6_3/mmc", "property": "orbital make-up of the electronic states", "method": {"name": "r²SCAN, with Löwdin's projections of the states", "program": "our DFT code", "known_error": "In our tests on 61 crystals, our DFT code and VASP agreed within 0.05 eV on a centre and 1 point on a share nine times in ten, but another choice of orbitals often changes a share by 10 to 60% of itself, and typically moves a centre by 0.1 eV, or by 0.3 for an early metal's d and 0.7 for a metal's p."}, "notes": ["Our DFT code projects the states on free atoms' orbitals, made orthogonal by Löwdin's method, and our own script averages over energy, so counts and shares are approximate.", "A shell's centre is the mean energy of the middle 80% of its filled states, over all its element's atoms, and its marks are the means around their 10% and 90% points. Its count includes its share of the bonds, so a formally empty shell has one too.", "What a shell has below the lowest energy that is counted, as in the 2s bands of N, O and F, is left out, so its count can be short.", "Energies are from the valence-band top, and states are counted down to −12 eV, or −17 for In 5s. A shell may have gaps between its marks, so its centre is a mean and needn't be a level. Weight in a distant band can pull a mark far out, and the centre too.", "The shares of the highest filled and the lowest empty state are means over any states that are degenerate with them. Those within 0.3 eV can differ, since a flatter band nearby can outweigh that state.", "The rest of the states lies in shells that aren't named, such as most elements' outer s, or in no orbital, as between the atoms. At the lowest empty state it is so large that the named shells are a poor description. Most metals' empty p shells aren't projected on, so their neighbours' counts and shares take in part of that weight.", "The d shell of La is wide enough to take in part of the neighbours' states, so its weight in the filled states can be too high.", "The f shell of La is empty in the free atom, so its count is mixed in from other states, and its weight in the filled states depends much on the projection.", "These states are calculated without spin–orbit coupling, which would split In 5p.", "The remaining notes are on the crystal's structure and ground state.", "The gap in r²SCAN is typically 20 to 30% too narrow, by our tests."], "structure": {"cell": {"a": 3.837, "c": 12.318}, "sites": [["La", "2a", 0, 0, 0], ["In", "2c", "1/3", "2/3", 0.25], ["O", "2b", 0, 0, 0.25], ["O", "4f", "1/3", "2/3", 0.0818]], "relaxed_in": "r²SCAN", "starting_structure": "a calculated one from the Alexandria database"}, "values": {"filled_shells": {"La 5d": {"electrons_per_atom": 1.1, "centre_eV": -1.84, "lower_mark_eV": -3.4, "upper_mark_eV": -0.5}, "La 4f": {"electrons_per_atom": 0.2, "centre_eV": -0.83, "lower_mark_eV": -2.7, "upper_mark_eV": -0.1}, "In 5s": {"electrons_per_atom": 0.6, "centre_eV": -4.13, "lower_mark_eV": -5.0, "upper_mark_eV": -2.9}, "In 5p": {"electrons_per_atom": 0.7, "centre_eV": -2.26, "lower_mark_eV": -3.5, "upper_mark_eV": -0.9}, "O 2p": {"electrons_per_atom": 4.9, "centre_eV": -1.3, "lower_mark_eV": -3.3, "upper_mark_eV": -0.2}}, "shares_within_0.3_eV_of_the_valence_band_top_percent": {"O 2p": 92, "La 4f": 2, "La 5d": 1, "the rest": 4}, "shares_within_0.3_eV_of_the_conduction_band_bottom_percent": {"In 5s": 39, "O 2p": 18, "In 5p": 2, "La 5d": 1, "the rest": 39}, "shares_of_the_highest_filled_state_percent": {"O 2p": 93, "La 4f": 3, "the rest": 4}, "shares_of_the_lowest_empty_state_percent": {"In 5s": 40, "O 2p": 15, "La 5d": 1, "the rest": 44}}, "ground_state": {"method": "r²SCAN", "program": "our DFT code", "energy_above_hull_meV_per_atom": 30, "magnetic_order": "none"}, "notes_on_the_results": {"notes": ["The remaining notes are on the crystal's structure and ground state.", "The crystal lies 30 meV per atom above another structure of this formula, a measured one (COD 2013696) in space group Pnma."]}, "run_times": {"this_property": ["Our DFT code, r²SCAN single point with density of states (10 atoms, 192 k-points, 1,445-point k-mesh for the density of states): 7 s on 16 vCPUs (AMD EPYC)."]}}